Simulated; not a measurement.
{"title": "On ZnF₂(101), one Zn atom takes 1 CH₃ in exchange for the surface's halide", "sort": "ligand exchange", "process": "A model of a step in thermal atomic layer etching. Materials and reagents are varied systematically, so this pair needn't be a known or workable etch.", "surface": "ZnF₂(101). The reacting atom is one of the top Zn atoms, chosen for its low coordination. It starts with 5 F as neighbours, of which no F is terminal.", "notation": "Each energy is that of its equation's right side less the left, so it's negative where energy is released. What isn't in square brackets is a gas.", "series": [{"series": "On fluorides and fluorinated surfaces, a metal atom takes 1 CH₃ in exchange for the surface's halide", "what_changes": "the surface", "here": "ZnF₂(101)"}, {"series": "On surfaces of ZnF₂, a metal atom takes 1 CH₃ in exchange for the surface's halide", "what_changes": "the face or the site", "here": "ZnF₂(101)"}, {"series": "On ZnF₂(101), one Zn atom takes 1 of an anionic ligand in exchange for the surface's halide", "what_changes": "the ligand", "here": "CH₃"}, {"series": "On ZnF₂(101), one Zn atom takes one CH₃ after another", "what_changes": "their number", "here": 1}], "method": {"slab": "The slab was cut from the crystal, at r²SCAN+rVV10's lattice, as a stoichiometric and nonpolar one whose ending the learned potential PET-MAD chose. Both its sides were relaxed in r²SCAN+rVV10 before its lowest atoms were held. For this record DFT relaxed all but the 20 held atoms of the slab's 120 (Zn₄₀F₈₀), in a periodic cell of 10.92 by 12.18 Å at 98° (1.32 nm²) that is 30 Å high.", "dft": "Plane-wave PAW DFT in our DFT code, with a cutoff of 570 eV (around which the plane waves fade out), the Γ point alone, Gaussian smearing of 0.02 eV and a dipole correction. Each gas is one molecule in a box, at the same cutoff. Structures were converged on r²SCAN+rVV10's own forces, to 0.03 eV/Å unless a doubt says otherwise, by our optimiser, in which a learned potential only chooses the next point. Each energy is then a single point with a search for lower electronic states, magnetic ones included. The values in HSE06-D3(BJ), rev-vdW-DF2, RPBE and ωB97M-V are such single points on r²SCAN+rVV10's structures, and not those methods' own minima or saddles. RPBE has no dispersion term, so can put a state that dispersion binds, as it does a large adsorbed molecule, far too high.", "search": "Each changed surface was searched with the potential PET-MAD-S 1.6, learned from r²SCAN without spin, with D3(BJ) added, in 144 to 480 relaxations from random starts, short hot dynamics, ligands placed anew and hops of anions. Only forms in which every ligand is whole and bonded to the reacting atom, and no other metal atom has moved by over 1.6 Å, were counted. Those counts include a deeper search, from new starts and with more moves of anions, for the surface without its Zn atom and 2 F. The vacancy was also searched without the limit on moves, which gained 0.1 eV at most. More starts were then made from these states' forms and their relatives' (with other ligands, or more or fewer, on this slab or a like one), and most were first relaxed and ranked with a second learned potential. Such a start led DFT to the given form of [the surface with 1 CH₃ on its Zn atom and 1 F fewer]. This record's counts and times leave out that ranking, and the starts that weren't kept. Molecules' shapes and spins were searched with the learned potential OrbMol-v2. DFT relaxed the lowest one or few of each, and its own lowest is given. A lower form may exist.", "crystal": "The bulk crystal is ZnF₂ in the space group P4_2/mnm, relaxed in r²SCAN+rVV10, with a 5×5×7 mesh of k-points."}, "known_errors": ["This sort missed our check against the temperatures at which chlorosilanes and TiCl₄ begin to etch fluoride powders, which tests only an order. Over 17 cases, the energy of an atom's whole removal from one flat face in r²SCAN+rVV10 put 28 of 38 like pairs (74%) in the measured order, where the mark was 75% and chance gives 50%. Those cases rest on seven slabs, and no other ligand or sort of surface was tested.", "A search with twice the effort and another seed led DFT to a form of one of the changed surfaces over 0.1 eV lower in 11 of 46 repeated cases (by up to 1.33 eV). Those repeats were made without any deeper search. On halides, slabs with 1.5 to 2.1 times the atoms changed 12 cases' energies by 0.076 eV on average (2.1% of their mean size), and by at most 0.22. VASP, on the same structures and where it found the same total moments, changed 26 cases' energies by 0.035 eV on average (1.3% of their mean size), and by at most 0.18. A finer k-mesh changed 24 cases' energies by 0.007 eV on average (0.2% of their mean size), and by at most 0.08.", "With two or more ligands on the atom, one search alone can miss a far lower form. ", "Molecules and crystals passed our check of the changes between like cases, against measured or tabulated enthalpies, which include the vibrations that these energies lack. r²SCAN+rVV10's mean errors, with their shares of the enthalpies' mean size, were 0.17 eV (5%) for 19 sublimations of halides, 0.10 eV (9%) for 13 gaseous dimers and adducts, 0.31 eV (33%) for 9 gas reactions that each exchange two to four F for Cl (half of it from InF₃ alone) and 0.33 eV (35%) for 4 reactions that form gaseous acetylacetonates. In the first two groups its values mostly lie above the enthalpies. On r²SCAN+rVV10's structures the four shares were 4, 8, 50 and 52% in HSE06-D3(BJ); 11, 10, 39 and 46% in rev-vdW-DF2; 43, 42, 41 and 53% in RPBE; 4, 5, 35 and 24% in ωB97M-V.", "Energies are electronic ones, extrapolated to no smearing, with no zero-point, thermal or entropy terms and no spin–orbit coupling. They hold for this slab and coverage, and the slab's size wasn't varied for this case.", "These are differences between minima. No barrier was calculated, nor any decomposition of the ligands, and each gas is the one written molecule, though some would condense or form larger ones."], "values": [{"quantity": "energy to take up the last ligand from its acid", "definition": "[the starting surface] + CH₄ → [the surface with 1 CH₃ on its Zn atom and 1 F fewer] + HF", "eV": {"r²SCAN+rVV10": 1.94, "HSE06-D3(BJ)": 1.84, "rev-vdW-DF2": 1.77, "RPBE": 1.89, "ωB97M-V": 1.92}, "agreement": "The 4 methods with dispersion agree on the sign, and span 0.17 eV, or 9% of r²SCAN+rVV10's value. RPBE, without dispersion, has the same sign as r²SCAN+rVV10."}, {"quantity": "energy for the atom to leave with its ligands", "definition": "[the surface with 1 CH₃ on its Zn atom and 1 F fewer] → [the surface without its Zn atom and 2 F] + ZnF(CH₃)", "eV": {"r²SCAN+rVV10": 2.4, "HSE06-D3(BJ)": 2.2, "rev-vdW-DF2": 1.77, "RPBE": 0.74, "ωB97M-V": 2.28}, "agreement": "The 4 methods with dispersion agree on the sign, and span 0.63 eV, or 26% of r²SCAN+rVV10's value. RPBE, without dispersion, has the same sign as r²SCAN+rVV10."}, {"quantity": "energy for the atom to leave as its plain halide", "definition": "[the starting surface] → [the surface without its Zn atom and 2 F] + ZnF₂", "eV": {"r²SCAN+rVV10": 3.72, "HSE06-D3(BJ)": 3.49, "rev-vdW-DF2": 2.99, "RPBE": 2.06, "ωB97M-V": 3.61}, "agreement": "The 4 methods with dispersion agree on the sign, and span 0.73 eV, or 20% of r²SCAN+rVV10's value. RPBE, without dispersion, has the same sign as r²SCAN+rVV10."}, {"quantity": "energy of the whole removal from this site", "definition": "[the starting surface] + CH₄ → [the surface without its Zn atom and 2 F] + ZnF(CH₃) + HF", "eV": {"r²SCAN+rVV10": 4.34, "HSE06-D3(BJ)": 4.04, "rev-vdW-DF2": 3.54, "RPBE": 2.63, "ωB97M-V": 4.19}, "agreement": "The 4 methods with dispersion agree on the sign, and span 0.80 eV, or 18% of r²SCAN+rVV10's value. RPBE, without dispersion, has the same sign as r²SCAN+rVV10."}, {"quantity": "energy of the whole removal from the bulk crystal", "definition": "[one Zn atom's share of the bulk crystal] + CH₄ → ZnF(CH₃) + HF", "eV": {"r²SCAN+rVV10": 3.47, "HSE06-D3(BJ)": 3.13, "rev-vdW-DF2": 2.72, "RPBE": 1.84, "ωB97M-V": 3.31}, "agreement": "The 4 methods with dispersion agree on the sign, and span 0.75 eV, or 22% of r²SCAN+rVV10's value. RPBE, without dispersion, has the same sign as r²SCAN+rVV10."}, {"quantity": "energy to take up the last ligand from another reagent", "definition": "[the starting surface] + Al(CH₃)₃ → [the surface with 1 CH₃ on its Zn atom and 1 F fewer] + AlF(CH₃)₂", "eV": {"r²SCAN+rVV10": -0.23, "HSE06-D3(BJ)": -0.2, "rev-vdW-DF2": -0.33, "ωB97M-V": -0.2}}, {"quantity": "energy of the whole removal from this site by that reagent", "definition": "[the starting surface] + Al(CH₃)₃ → [the surface without its Zn atom and 2 F] + ZnF(CH₃) + AlF(CH₃)₂", "eV": {"r²SCAN+rVV10": 2.17, "HSE06-D3(BJ)": 2.0, "rev-vdW-DF2": 1.44, "RPBE": 0.57, "ωB97M-V": 2.08}, "agreement": "The 4 methods with dispersion agree on the sign, and span 0.73 eV, or 34% of r²SCAN+rVV10's value. RPBE, without dispersion, has the same sign as r²SCAN+rVV10."}], "states": {"about": "All of these are r²SCAN+rVV10's, unless a key names another method. An atom's number is its place in the cell, and a bonded neighbour is any atom within about 1.3 times the sum of the covalent radii. A slab's gap and edges are those of the whole thin slab at its k-points, surface states and underside included, so they aren't the material's own. Where a molecule has no bound empty level, its LUMO is a state of its box. The dipole is the whole cell's, and is positive where its positive end is on top. Numbers differ from state to state. Positions are those of the reacting atom, its ligands and their bonded neighbours, or of the atoms around a vacancy, with the vacuum along +z.", "each": [{"state": "the starting surface", "formula": "Zn₄₀F₈₀", "bonded_neighbours_Å": {"Zn30": "F107 1.92, F105 1.93, F61 2.00, F55 2.03, F82 2.12"}, "bonds_that_tie_it_to_the_surface_Å": {"Zn30": [1.92, 1.93, 2.0, 2.03, 2.12]}, "bader_charges_e": {"Zn30": 1.52}, "gap_eV": {"r²SCAN+rVV10": 3.96, "HSE06-D3(BJ)": 5.72}, "band_edges_from_the_vacuum_eV": {"r²SCAN+rVV10": {"highest_filled": -8.14, "lowest_empty": -4.18}, "HSE06-D3(BJ)": {"highest_filled": -9.4, "lowest_empty": -3.68}}, "dipole_e_Å": 0.01, "positions_Å": "Zn30 4.61 1.11 14.45; F55 6.53 1.00 13.81; F61 3.90 0.89 12.59; F82 4.63 3.14 13.81; F105 2.89 1.53 15.23; F107 4.75 -0.63 15.23"}, {"state": "the surface with 1 CH₃ on its Zn atom and 1 F fewer", "formula": "Zn₄₀CH₃F₇₉", "other_starts_relaxed_by_dft_lie_higher_by_eV": [0.14, 0.15, 0.32], "bonded_neighbours_Å": {"Zn30": "F61 1.96, F105 1.98, F55 2.08, C120 2.04"}, "bonds_that_tie_it_to_the_surface_Å": {"Zn30": [1.96, 1.98, 2.08]}, "ligands'_bonds_to_metal_atoms_Å": ["CH₃: C120–Zn30 2.04, C120–Zn34 2.18"], "rise_from_its_starting_place_Å": 0.02, "bader_charges_e": {"Zn30": 1.33, "C120": -0.49, "sum over the ligands": -0.38}, "gap_eV": {"r²SCAN+rVV10": 3.76, "HSE06-D3(BJ)": 4.99}, "band_edges_from_the_vacuum_eV": {"r²SCAN+rVV10": {"highest_filled": -7.59, "lowest_empty": -3.83}, "HSE06-D3(BJ)": {"highest_filled": -8.34, "lowest_empty": -3.35}}, "dipole_e_Å": 0.23, "positions_Å": "Zn30 4.51 0.51 14.47; Zn34 4.32 -2.32 14.47; F55 6.46 0.86 13.82; F61 3.93 0.85 12.63; F105 2.91 1.44 15.15; C120 4.73 -0.82 16.00; H121 4.40 0.03 16.61; H122 4.08 -1.60 16.45; H123 5.75 -1.07 16.27"}, {"state": "CH₄", "formula": "CH₄", "bonded_neighbours_Å": {"H1": "C2 1.09"}, "bader_charges_e": {"H1": -0.01, "C2": 0.02}}, {"state": "HF", "formula": "HF", "bonded_neighbours_Å": {"H1": "F2 0.92"}, "bader_charges_e": {"H1": 0.72, "F2": -0.72}}, {"state": "the surface without its Zn atom and 2 F", "formula": "Zn₃₉F₇₈", "other_starts_relaxed_by_dft_lie_higher_by_eV": [0.2, 0.35], "bonded_neighbours_Å": {"F60": "Zn31 1.90, Zn28 1.94", "F81": "Zn22 1.90, Zn28 1.96", "F54": "Zn8 1.91, Zn6 2.00", "F104": "Zn33 1.97, Zn39 2.03, Zn31 2.29", "Zn31": "F60 1.90, F95 2.02, F59 2.02, F96 2.03, F94 2.06, F104 2.29", "Zn33": "F105 1.86, F97 1.90, F96 1.95, F104 1.97", "Zn29": "F102 1.90, F90 1.92, F89 1.98, F88 2.08, F99 2.19", "Zn39": "F106 1.91, F103 1.95, F67 1.98, F104 2.03, F90 2.12"}, "gap_eV": {"r²SCAN+rVV10": 3.9, "HSE06-D3(BJ)": 5.65}, "dipole_e_Å": 0.29, "positions_Å": "Zn29 0.64 2.45 14.36; Zn31 3.29 -0.78 11.95; Zn33 4.22 -2.62 14.30; Zn39 0.67 -1.41 14.46; F54 7.04 1.15 13.98; F60 3.85 0.88 12.68; F81 4.53 3.41 13.82; F104 2.66 -1.46 14.05"}, {"state": "ZnF(CH₃)", "formula": "ZnCH₃F", "bonded_neighbours_Å": {"Zn1": "F2 1.73, C3 1.89"}, "bader_charges_e": {"Zn1": 1.01, "F2": -0.72, "C3": -0.33}, "homo_lumo_gap_eV": {"r²SCAN+rVV10": 6.92, "HSE06-D3(BJ)": 7.43}, "positions_Å": "Zn1 7.51 8.55 7.48; F2 6.05 8.90 6.62; C3 9.10 8.16 8.41; H4 9.97 8.51 7.85; H5 9.10 8.65 9.39; H6 9.20 7.08 8.57"}, {"state": "ZnF₂", "formula": "ZnF₂", "bonded_neighbours_Å": {"Zn1": "F3 1.71, F2 1.71"}, "bader_charges_e": {"Zn1": 1.36, "F3": -0.68}}, {"state": "Al(CH₃)₃", "formula": "AlC₃H₉", "bonded_neighbours_Å": {"Al1": "C2 1.95, C10 1.95, C6 1.95"}, "bader_charges_e": {"Al1": 2.35, "C10": -0.75}}, {"state": "AlF(CH₃)₂", "formula": "AlC₂H₆F", "bonded_neighbours_Å": {"Al1": "F2 1.66, C3 1.94, C7 1.94"}, "bader_charges_e": {"Al1": 2.41, "F2": -0.89, "C7": -0.77}}]}, "run_times": ["r²SCAN+rVV10 relaxation in our DFT code, with the learned potential PET-MAD choosing the steps, 12 runs (117 to 123 atoms): 41 to 188 s each on 16 vCPUs (AMD EPYC, Intel Xeon, Intel Xeon 6975P-C).", "r²SCAN+rVV10 single point in our DFT code, with a search for lower electronic states, 12 runs (117 to 123 atoms): 66 to 272 s each on 16 vCPUs (AMD EPYC, AMD EPYC 9755, Intel Xeon).", "search for low forms with the learned potential PET-MAD and D3(BJ), 6 runs (117 to 123 atoms): 888 to 4,022 s each on 16 vCPUs (AMD EPYC, Intel Xeon).", "rev-vdW-DF2 single point in our DFT code, with a search for lower electronic states, 4 runs (117 to 123 atoms): 72 to 113 s each on 16 vCPUs (AMD EPYC 9755, Intel Xeon).", "RPBE single point in our DFT code, with a search for lower electronic states, 4 runs (117 to 123 atoms): 30 to 78 s each on 16 vCPUs (AMD EPYC, AMD EPYC 9755).", "HSE06-D3(BJ) single point in our DFT code, with a search for lower electronic states, 4 runs (117 to 123 atoms): 14 to 17 s each on one H100.", "ωB97M-V single point in our DFT code, with a search for lower electronic states, 4 runs (117 to 123 atoms): 27 to 50 s each on one H100.", "search for a molecule's low forms with the learned potential OrbMol-v2, 6 runs (2 to 13 atoms): 10 to 18 s each on 8 vCPUs (AMD EPYC).", "r²SCAN+rVV10 relaxation of a molecule in our DFT code, with the learned potential OrbMol-v2 choosing the steps, 6 runs (2 to 13 atoms): 12 to 28 s each on 16 vCPUs (AMD EPYC).", "r²SCAN+rVV10 single point of a molecule in our DFT code, with a search for lower electronic states, 6 runs (2 to 13 atoms): 30 to 50 s each on 8 vCPUs (AMD EPYC).", "rev-vdW-DF2 single point of a molecule in our DFT code, with a search for lower electronic states, 6 runs (2 to 13 atoms): 16 to 33 s each on 8 vCPUs (AMD EPYC).", "RPBE single point of a molecule in our DFT code, with a search for lower electronic states, 6 runs (2 to 13 atoms): 9 to 19 s each on 8 vCPUs (AMD EPYC).", "HSE06-D3(BJ) single point of a molecule in our DFT code, with a search for lower electronic states, 6 runs (2 to 13 atoms): 19 to 41 s each on 8 vCPUs (AMD EPYC).", "ωB97M-V single point of a molecule in our DFT code, with a search for lower electronic states, 3 runs (2 to 5 atoms): 60 to 72 s each on 8 vCPUs (AMD EPYC).", "a run of our DFT code that needed more memory, 3 runs (6 to 13 atoms): 31 to 49 s each on 8 vCPUs (AMD EPYC).", "ωB97M-V single point of a molecule in our DFT code, with a search for lower electronic states, 3 runs (6 to 13 atoms): 17 to 19 s each on one H200.", "r²SCAN+rVV10 single point of the bulk crystal in our DFT code, with a search for lower electronic states (6 atoms): 3 s on 16 vCPUs (AMD EPYC).", "rev-vdW-DF2 single point of the bulk crystal in our DFT code, with a search for lower electronic states (6 atoms): 4 s on 16 vCPUs (AMD EPYC).", "RPBE single point of the bulk crystal in our DFT code, with a search for lower electronic states (6 atoms): 3 s on 16 vCPUs (AMD EPYC).", "HSE06-D3(BJ) single point of the bulk crystal in our DFT code, with a search for lower electronic states (6 atoms): 47 s on 16 vCPUs (AMD EPYC).", "ωB97M-V single point of the bulk crystal in our DFT code, with a search for lower electronic states (6 atoms): 15 s on one H200."]}